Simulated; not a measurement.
{"formula": "Ni3Au2Zn4", "space_group": "C2/m", "property": "orbital make-up of the electronic states", "method": {"name": "r²SCAN, with Löwdin's projections of the states", "program": "our DFT code", "known_error": "In our tests on 61 crystals, our DFT code and VASP agreed within 0.05 eV on a centre and 1 point on a share nine times in ten, but another choice of orbitals often changes a share by 10 to 60% of itself, and typically moves a centre by 0.1 eV, or by 0.3 for an early metal's d and 0.7 for a metal's p."}, "notes": ["Our DFT code projects the states on free atoms' orbitals, made orthogonal by Löwdin's method, and our own script averages over energy, so counts and shares are approximate.", "A shell's centre is the mean energy of the middle 80% of its filled states, over all its element's atoms, and its marks are the means around their 10% and 90% points. Its count includes its share of the bonds, so a formally empty shell has one too.", "In our tests against measurement (in arXiv:1505.05245 and arXiv:2007.11150), r²SCAN put the d states of Zn and Cd 1.6 to 3.2 eV too high.", "Energies are from the Fermi level, and states are counted down to −12 eV, or −17 for Zn 3d. A shell may have gaps between its marks, so its centre is a mean and needn't be a level. Weight in a distant band can pull a mark far out, and the centre too.", "Densities of states are of both spins, and are converged to about 5%, except beside narrow peaks and in dips. Those at the Fermi level are averaged over about 0.1 eV, so beside a steep edge they take in its tail.", "These states are calculated without spin–orbit coupling, which would split Au 5d."], "caution": "Some of these results are doubtful; see the notes after them.", "structure": {"cell": {"a": 8.096, "b": 3.829, "c": 7.917, "beta": 104.33}, "sites": [["Ni", "2a", 0, 0, 0], ["Ni", "4i", 0.3388, 0, 0.4397], ["Au", "4i", 0.3294, 0, 0.7766], ["Zn", "4i", 0.0142, 0, 0.3495], ["Zn", "4i", 0.3379, 0, 0.1127]], "relaxed_in": "r²SCAN", "starting_structure": "a calculated one from the Alexandria database"}, "values": {"filled_shells": {"Ni 3d": {"electrons_per_atom": 9.1, "centre_eV": -1.4, "lower_mark_eV": -3.0, "upper_mark_eV": -0.6}, "Au 5d": {"electrons_per_atom": 9.7, "centre_eV": -5.45, "lower_mark_eV": -7.5, "upper_mark_eV": -3.5}, "Zn 3d": {"electrons_per_atom": 10.0, "centre_eV": -7.66, "lower_mark_eV": -8.2, "upper_mark_eV": -6.6}}, "states_at_the_fermi_level_per_eV_per_atom": 0.42, "mean_states_per_eV_per_atom_in_ranges_from_the_fermi_level": {"−1.5 to 0 eV": 1.36, "−0.3 to 0 eV": 0.61, "0 to 0.3 eV": 0.36, "0 to 1.5 eV": 0.31}, "shares_at_the_fermi_level_percent": {"Ni 3d": 55, "Au 5d": 4, "Zn 3d": 1, "the rest": 40}, "states_at_the_fermi_level_per_eV_per_atom_of_its_element": {"Ni 3d": 0.69, "Au 5d": 0.079, "Zn 3d": 0.009}}, "ground_state": {"method": "r²SCAN", "program": "our DFT code", "energy_above_hull_meV_per_atom": 66, "magnetic_order": "none"}, "notes_on_the_results": {"notes": ["Within 1.5 eV of the Fermi level the density of states, per eV and atom and averaged over about 0.1 eV, is highest (2.42) at −1.30 eV. It stays above half of that from −2.03 to −0.63 eV, which reaches beyond those 1.5 eV. Within 1.5 eV of the Fermi level it is lowest (0.27) at the upper end of that range.", "The rest of the states lies in shells that aren't named, such as most elements' outer s, or in no orbital, as between the atoms. At the Fermi level it is so large that the named shells are a poor description. Most metals' empty p shells aren't projected on, so their neighbours' counts and shares take in part of that weight."]}, "run_times": {"this_property": ["Our DFT code, r²SCAN single point with density of states (9 atoms, 500 k-points, 3,249-point k-mesh for the density of states): 46 s on 16 vCPUs (AMD EPYC)."]}}